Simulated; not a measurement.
{"formula": "Fe5Ir", "space_group": "Cmmm", "property": "plasma frequency and Fermi velocity", "method": {"name": "r²SCAN", "program": "The DFT code and BoltzTraP2 26.3.1", "known_error": "In our tests on 28 metals, its plasma frequencies missed the measured ones by 13% in the median and were mostly too high, most of all in the magnets Fe and FeSn, at 1.7 and 2.6 times the measured."}, "notes": ["BoltzTraP2 interpolated the bands from 3128 irreducible k-points. The sums over the Fermi surface are at 300 K, without spin–orbit coupling. The plasma frequency is Drude's, unscreened. All electrons are taken to have one mean free path λ, which isn't calculated. Correlations that make electrons heavier are left out.", "These are the figures of the magnetic order that is given, and can change much with that order.", "The remaining notes are on the crystal's structure and ground state.", "r²SCAN puts the magnetic metals Cr, Fe and Co too low in energy beside many of their compounds, so one that has been made can seem unstable, most of all where that element is among its competing phases.", "The magnetic orders were compared without spin–orbit coupling, which is strong on Ir, and can change which is lowest.", "r²SCAN can give a metal moments that are too large, or that the real one lacks, and can choose the wrong order."], "caution": "The crystal's structure or ground state is in some doubt; see the notes after the results.", "values": {"plasma_frequency_eV": 5.37, "rms_fermi_velocity_1e5_m_per_s": 4.86, "resistivity_times_mean_free_path_1e-16_ohm_m2": 10.5, "lowest_plasma_frequency_eV": 5.28, "highest_plasma_frequency_eV": 5.51, "resistivity_times_mean_free_path_along_best_axis_1e-16_ohm_m2": 8.8, "resistivity_times_mean_free_path_along_worst_axis_1e-16_ohm_m2": 11.9, "spin_polarisation_of_current_percent": 51}, "structure": {"cell": {"a": 2.899, "b": 12.364, "c": 4.148}, "sites": [["Fe", "2a", 0, 0, 0], ["Fe", "4i", 0, 0.3316, 0], ["Fe", "4j", 0, 0.1701, 0.5], ["Ir", "2c", 0.5, 0, 0.5]], "relaxed_in": "r²SCAN", "starting_structure": "a calculated one from the Alexandria database"}, "ground_state": {"method": "r²SCAN", "program": "dft", "energy_above_hull_meV_per_atom": 7, "magnetic_order": "ferromagnetic"}, "notes_on_the_results": {"notes": ["The plasma frequency is 5.51 eV along a, 5.33 along c and 5.28 along b, with a root mean square of 5.37.", "The resistivity times λ is 8.80 × 10⁻¹⁶ Ω m² along a, 11.5 along c and 11.9 along b, with a harmonic mean of 10.5.", "The mean plasma frequency is 4.68 eV for the majority spin and 2.65 eV for the minority spin, which add in squares. In these sums the two spins have 0.17 and 0.41 states per eV and atom, with root-mean-square velocities of 7.76 and 2.86 × 10⁵ m/s. With one relaxation time, the current's spin polarisation is 51%, in favour of the majority spin.", "The remaining notes are on the crystal's structure and ground state.", "The crystal's relaxation moved far from the starting structure.", "The crystal's relaxation began in space group Amm2 with 6 atoms in the primitive cell, and ended within 0.03 Å of the higher symmetry of space group Cmmm.", "Another structure of this formula, one from Alexandria in space group Cmmm too but with its atoms arranged differently, lies 6 meV per atom below the crystal."]}, "run_times": {"this_property": ["r²SCAN single point with band energies, 13 runs (6 atoms, 1,296 k-points, spin-polarised): from 12 s (bands at 170 k-points) to 24 s (bands at 320 k-points) on 16 vCPUs (AMD EPYC), summing to 4.3 min.", "BoltzTraP2, band interpolation and Boltzmann transport, 4 runs (6 atoms, 15 bands): from 19 s (170 irreducible k-points) to 58 s (3,128 irreducible k-points) on 4 vCPUs (AMD EPYC), summing to 2.2 min.", "Together these used 77 vCPU-minutes."]}}